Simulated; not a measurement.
{"formula": "Sc4CuAgGa2", "space_group": "R-3m", "property": "optical response and colour of a metal", "method": {"name": "r²SCAN", "program": "dft", "known_error": "In our tests on 21 metals, its reflectance near 633 nm missed the measured one by 4 percentage points in the median, but by 19 to 28 in copper, TiN and AuAl₂, and in an earlier test by 38 in VN."}, "notes": ["The spectrum is that of independent particles, without local fields or spin–orbit coupling. The free electrons' damping isn't calculated, but taken as 0.1 eV. The transitions between bands are smeared by 0.1 eV, and their lifetimes, which would smooth peaks and dips, are left out.", "A reflectance is a flat surface's at normal incidence, and the colour is that of its mirror reflection in daylight. They and ε are means over polarisations. The film is free-standing and has that mean ε, and the sunlight is AM1.5G. The sphere is far smaller than the wavelength, and a value for a range is a mean over photon energy.", "The lowest plasmon is taken as the first energy at which ε₁ rises through zero with an ε₂ under 2, or under 5 if that zero is sharp. The strongest peak of energy loss can lie far higher. Over 8 eV ε₁ often grazes zero, so the plasmon can be many eV wide, and another zero could have counted. Its energy hasn't been tested against measurement."], "values": {"unscreened_plasma_energy_of_free_electrons_eV": 3.36, "polarisation_of_plasmon_and_onset": "none, as they are those of the mean ε", "lowest_plasmon_eV": 13.29, "interband_onset_eV": null, "reflectance_percent": {"450 nm": 42, "550 nm": 47, "633 nm": 47, "650 nm": 48}, "permittivity_at_633_nm": {"ε1": 2.3, "ε2": 15}, "interband_ε2": {"0.5 eV": 71, "0.75 eV": 31, "1 eV": 15, "1.25 eV": 16, "1.5 eV": 18, "2 eV": 15, "3 eV": 11, "5 eV": 9.1}, "colour_CIELAB": {"L*": 74, "a*": -1, "b*": 5, "C*": 5}, "sunlight_absorbed_by_an_opaque_piece_percent": 50, "daylight_through_a_10_nm_film_percent": 31, "width_of_hyperbolic_range_eV": 0.0, "absorption_of_a_small_sphere_in_water_um2_per_um3": {"400 to 700 nm": 17, "700 to 1350 nm": 7.2}, "mean_interband_ε2_from_800_to_2500_nm": 26}, "structure": {"cell": {"a": 4.726, "c": 23.123}, "sites": [["Sc", "6c", 0, 0, 0.1215], ["Sc", "6c", 0, 0, 0.3718], ["Cu", "3a", 0, 0, 0], ["Ag", "3b", 0, 0, 0.5], ["Ga", "6c", 0, 0, 0.2487]], "relaxed_in": "r²SCAN", "starting_structure": "a calculated one from the Alexandria database"}, "ground_state": {"method": "r²SCAN", "program": "dft", "energy_above_hull_meV_per_atom": 10, "magnetic_order": "none"}, "notes_on_the_results": {"notes": ["The free electrons' plasma energy is 3.36 eV (3.3 across c and 3.4 along c). The mean ε₁ first rises through zero at 1.07 eV, but with an ε₂ of 17 that is too damped to count as a plasmon. The lowest zero that is sharp, or has little loss, is the plasmon at 13.29 eV.", "Up to 8 eV, the mean ε₂ of the transitions between bands has local peaks of 70 at 0.5 eV and 11 at 6.0 eV. It is already over 1 at 0.3 eV, the lowest energy that is looked at, so no onset is given. A clear window, in which it stays under 1 just above the plasmon, is looked for only where the plasmon lies under 5 eV.", "The absorption of a small sphere of it in water has no strong, clear peak between 0.5 and 5 eV, but rises to 55 μm² per μm³ by 5 eV. The sphere's plasmon needs ε₁ near −3.5 and a small ε₂.", "From 4.40 eV to 4.47 eV, ε₁ is negative for one polarisation and positive for another. But to count as hyperbolic it has to be larger in size than ε₂ in both, and no such range is 0.05 eV wide. Within that stretch it comes nearest at 4.43 eV, where ε is −0.35 + 11i across c and 0.51 + 12i along c."]}, "run_times": {"this_property": ["r²SCAN single point with independent-particle optics (8 atoms, 500 k-points, 64 empty bands, k·p interpolation between the k-points): 60 min on 4 vCPUs (AMD EPYC)."]}}